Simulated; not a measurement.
{"title": "H₂O breaking the Si–O back bond of (*O)₂Si(OH)₂, on amorphous SiO₂ with 1.4 free OH per nm² (after 1 H₂O), at site 2", "sort": "cleavage of a back bond", "process": "chemical etching, by neutral molecules or atoms in a vacuum, with no ions, light or solvent", "equation": "(*O)₂Si(OH)₂ + H₂O(g) → (*O)Si(OH)₃ + *OH", "notation": "A star marks an atom that is bound to the rest of the solid, a dot a dangling bond, and (g) one molecule or atom in the gas.", "surface": "amorphous SiO₂ with 1.4 free OH per nm². The surface had already been through (*O)₃Si(OH) + H₂O(g) → (*O)₂Si(OH)₂ + *OH. Each earlier step gave the lowest such product that a search found, whatever its barrier. The values are those of this slab's site 2 alone, and a glass's other sites can differ widely, even with the same formula.", "molecules": ["H₂O, water"], "series": [{"series": "A molecule breaks one of a surface atom's bonds (the etchant: H₂O; the surface: amorphous SiO₂ with 1.4 free OH per nm²; the site: 2; the bond: to *O (a back bond); the atom's end groups: (OH)₂; the atom's bonds to the solid: 2; the earlier steps: 1 × H₂O)", "what_changes": "the proton's relay", "here": "none"}, {"series": "A molecule breaks one of a surface atom's bonds (the etchant: H₂O; the proton's relay: none; the atom's end groups: (OH)₂; the atom's bonds to the solid: 2; the earlier steps: 1 × H₂O; the kind of bond: one to the solid)", "what_changes": "the surface and its site, and where an atom has unlike bonds the one that breaks", "here": "amorphous SiO₂ with 1.4 free OH per nm²; site 2; (*O)₂Si(OH)₂; bond to *O (a back bond)"}, {"series": "A molecule breaks one of a surface atom's bonds (the etchant: H₂O; the proton's relay: none; the surface: amorphous SiO₂ with 1.4 free OH per nm²; the site: 2; the atom's end groups at first: (OH); the kind of bond: one to the solid; the earlier steps' gas: H₂O)", "what_changes": "the number of earlier steps on that atom", "here": "1, (*O)₂Si(OH)₂, bond to *O (a back bond)"}], "method": {"slab": "The slab was cut from a glass that the learned potential PET-MAD-S 1.6 quenched from the melt, and that r²SCAN+rVV10 relaxed to zero stress. Its lower part is held, and the cut bonds there are capped with H or OH. That potential chose which silanols to condense, and annealed the top, and r²SCAN+rVV10 then chose among several forms. For this record DFT relaxed all but the 34 held atoms of the slab's 98 (Si₂₉H₁₀O₅₉), in a periodic cell of 12.05 by 12.04 Å at 91° (1.45 nm²) that is 25 Å high. The cell's sides and the held atoms' places were set beforehand, with our DFT code, another plane-wave PAW code.", "dft": "Plane-wave PAW DFT in VASP 6.6.1, with a cutoff of 500 eV, the Γ point alone, Gaussian smearing of 0.01 eV and a dipole correction. Each gas is one molecule in a box, at the same cutoff. The PAW datasets are VASP's H_GW, O_GW_new and Si, whose projectors are applied in real space on slabs. Structures were converged on r²SCAN+rVV10's own forces, to 0.03 eV/Å unless a doubt says otherwise, by our optimiser, in which a learned potential only chooses the next point. Each energy is then a single point from a fresh start, with its total moment held at a whole number. Where a closed shell on a slab had orbitals that polarise easily, or a narrow gap, a start with opposed moments was tried too, and a triplet if that won, if the gap was narrow or, in r²SCAN+rVV10, if one atom had filled and empty levels close together. A molecule with a small gap was tried at other total moments. Other methods began from r²SCAN+rVV10's moments, and on a slab kept an open shell's total. The lowest state is given, and that search can miss a lower one. The values in HSE06-D3(BJ), rev-vdW-DF2 and RPBE are such single points on r²SCAN+rVV10's structures, and not those methods' own minima or saddles. RPBE has no dispersion term, so can put a state that dispersion binds, as it does a large adsorbed molecule, far too high. Short launches in RPBE start each run, seed its spins, and print the charges of r²SCAN+rVV10's orbitals, which they then hold still. Their energies and forces, of which VASP can warn, aren't used. HSE06's exact exchange is on VASP's coarser grid (PRECFOCK = Fast), which by an estimate puts about 1% of such cases off by 0.02 to 0.05 eV, or over 10% of a small value.", "search": "Paths were searched with the potential PET-MAD (PET-MAD-S 1.6, learned from r²SCAN without spin), with D3(BJ) added. From 2 choices of reacting atoms it relaxed 179 poses with the bonds half made, tried to climb from 26 of them to saddles, and drove the bonds from 16 other starts, and found 36 paths, repeats included. 7 of the lowest paths were then tried in DFT. The record gives one that runs downhill from the gas if there is one, and otherwise the lowest, preferring those without side reactions. Each saddle has a negative curvature in DFT, and was followed down on both sides. A lower path, or another reaction altogether, may exist. Any barrier between the gas and the path's start wasn't searched for in DFT. Beside those counts, a second search from 40 new starts, with another learned potential, offered DFT two further paths. The path that is given came from it. The lowest product was also sought by a second search, from new starts.", "clusters": "A value “on a cluster” is the slab's in HSE06-D3(BJ), plus the named method's less HSE06-D3(BJ)'s on H8O5Si2, which is cut from each structure around the reacting atoms, with H on its 4 cut bonds. A gas is its own cluster. Those runs are PySCF's, all-electron and scalar-relativistic (X2C), with density fitting and no counterpoise correction. The functionals are in x2c-TZVPPall with added diffuse functions, and the VV10 and rVV10 terms are evaluated on densities that were converged without them. CCSD(T) is on restricted Hartree–Fock orbitals in x2c-TZVPPall, with a frozen core, and without the empty natural orbitals that MP2 and HSE06 hardly fill. MP2 adds those orbitals and the step to x2c-QZVPPall with diffuse functions, without extrapolating. Whatever the cluster leaves out, such as most of a molecule's binding by dispersion, stays the hybrid's. As a test of the cut, the change from r²SCAN+rVV10 to HSE06-D3(BJ) in the barrier differs by 0.06 eV between cluster and slab, or 4% of that value. In six steps of deposition, ωB97M-V's values on a cluster lay a mean 0.07 eV (6%) from its values on the whole slab in our DFT code, mostly binding more, and 0.19 eV (25%) for one adsorption.", "zero_point_terms": "They are harmonic, from the vibrations of 11 atoms at and around the reacting bonds, with all the others held. DFT's are from central differences of 0.03 Å, which soften the turning of an X–H, so that a free H₂'s or HF's reads up to about 200i cm⁻¹. "}, "known_errors": ["Where 17 saddles from the same search were set against experiments, mostly for small molecules on silicon and metals, r²SCAN+rVV10's energy from the gas was off by 0.38 eV on average (70% of their mean size), and too low in 16. Against seven measured activation energies of eliminations from silanes, halodisilanes and germanes in the gas, r²SCAN+rVV10 with zero-point terms was off by 0.18 eV on average (8%), and missed our mark on the changes between like reactions (0.28 eV off, or about 100% of their mean size). On those molecules ωB97M-V (7%) and CCSD(T) (5%) met our marks. The highest step of one atom's removal didn't predict the measured activation energies of eight whole etches of Si and SiO₂, and missed our mark. Three of those, all by halogens or their atoms, had a stage for which no path to a stable product was found, and the other five were off by 0.8 eV on average (about 80%). These checks, and any counts of repeated searches, are from calculations in our DFT code, another code. The quickest 26 of 28 steps that were searched afresh in both codes had the same sort of outcome, though in one a search found only a part of the path. Their r²SCAN+rVV10 barriers and other energies differed by a mean 0.018 eV (under 2%), and by at most 0.05 eV but for two reaction energies (0.13 and 0.28 eV), whose searches probably found different products. The other 2 weren't compared.", "In a random 44 steps with a whole barrier, a harder search from another seed moved that by a mean 0.04 eV (3%), and lowered no highest saddle by over 0.05 eV, but in two it found only a barrier 0.3 or 0.5 eV (5 or 48%) higher. Of eight with a partial or stray path, it lowered one by 1.05 eV (75% of those barriers' mean). Of 11 with no barrier, it gave a saddle in one. ", "Energies are electronic ones, extrapolated to no smearing, with no zero-point, thermal or entropy terms and no spin–orbit coupling. They hold for this slab and coverage, and the slab's size wasn't varied for this case.", "A surface that earlier steps prepared may not be in its lowest form. "], "doubts": ["This is one patch of 1.5 nm² of one glass, whose sites differ from each other and from other patches'. It has strained small rings, and hollows about 5 Å deep. Its two silanols are a vicinal pair, with no hydrogen bond. One top Si is strongly flattened, and may be unusually reactive.", "Some of these results are doubtful; see the notes after them."], "reacting_bonds": {"mechanism_searched": "The reacting Si atom gains OH, and the O atom from which it parts gains H.", "site_and_mechanism": "directly", "bonds_to_form": ["Si72–O99", "O70–H100"], "bonds_to_break": ["O99–H100", "Si72–O70"]}, "outcome": "One saddle was found on the path.", "values": [{"quantity": "barrier", "definition": "The energy of the saddle less that of the adsorbed complex. The path itself starts 0.49 eV above the latter, and no barrier between those two was calculated.", "eV": {"r²SCAN+rVV10": 1.45, "CCSD(T) on a cluster": 1.57, "HSE06-D3(BJ)": 1.45, "rev-vdW-DF2": 1.35, "RPBE": 1.37, "ωB97M-V on a cluster": 1.48}, "agreement": "The slab's 3 methods with dispersion span 0.10 eV, or 7% of r²SCAN+rVV10's value.", "zero_point_term_to_add_eV": {"r²SCAN+rVV10": -0.07}}, {"quantity": "saddle's energy from the gas", "definition": "The energy of the saddle less that of the reactants apart. It's negative where the saddle lies below the gas's level.", "eV": {"r²SCAN+rVV10": 0.77, "CCSD(T) on a cluster": 0.99, "HSE06-D3(BJ)": 0.85, "rev-vdW-DF2": 0.72, "RPBE": 1.21, "ωB97M-V on a cluster": 0.89}, "agreement": "The slab's 3 methods with dispersion agree on the sign, and span 0.13 eV, or 17% of r²SCAN+rVV10's value. RPBE, without dispersion, has the same sign as r²SCAN+rVV10.", "zero_point_term_to_add_eV": {"r²SCAN+rVV10": 0.05}}, {"quantity": "reverse barrier", "definition": "The energy of the saddle less that of the path's end.", "eV": {"r²SCAN+rVV10": 1.03, "CCSD(T) on a cluster": 1.14, "HSE06-D3(BJ)": 1.07, "rev-vdW-DF2": 0.94, "RPBE": 1.0, "ωB97M-V on a cluster": 1.08}, "agreement": "The slab's 3 methods with dispersion span 0.13 eV, or 13% of r²SCAN+rVV10's value.", "zero_point_term_to_add_eV": {"r²SCAN+rVV10": -0.05}}, {"quantity": "adsorption energy", "definition": "The energy of the adsorbed complex less that of the reactants apart. It's negative where the gas binds, before it reacts. Only places near the reacting sites were searched.", "eV": {"r²SCAN+rVV10": -0.68, "CCSD(T) on a cluster": -0.57, "HSE06-D3(BJ)": -0.6, "rev-vdW-DF2": -0.63, "RPBE": -0.16, "ωB97M-V on a cluster": -0.59}, "agreement": "The slab's 3 methods with dispersion agree on the sign, and span 0.08 eV, or 12% of r²SCAN+rVV10's value. RPBE, without dispersion, has the same sign as r²SCAN+rVV10.", "zero_point_term_to_add_eV": {"r²SCAN+rVV10": 0.11}}, {"quantity": "reaction energy", "definition": "The energy of the path's end less that of the reactants apart. It's negative where the step releases energy. The product is the minimum in which this path ends, and may not be the lowest.", "eV": {"r²SCAN+rVV10": -0.26, "CCSD(T) on a cluster": -0.15, "HSE06-D3(BJ)": -0.22, "rev-vdW-DF2": -0.22, "RPBE": 0.21, "ωB97M-V on a cluster": -0.19}, "agreement": "The slab's 3 methods with dispersion agree on the sign, and span 0.04 eV, or 15% of r²SCAN+rVV10's value. RPBE, without dispersion, has the opposite sign to r²SCAN+rVV10.", "zero_point_term_to_add_eV": {"r²SCAN+rVV10": 0.09}}, {"quantity": "reaction energy to the lowest product found", "definition": "The same equation's energy, to the lowest product of a separate search over sites and conformers, which a learned potential proposed and DFT relaxed. No path to that product was calculated. This case's series take this value. Its route or site: directly. In it O60 is bonded to H100 and Si46; Si72 is bonded to O99, O96, O91 and O70; O99 is bonded to H101 and Si72; H100 is bonded to O60.", "eV": {"r²SCAN+rVV10": -0.42, "HSE06-D3(BJ)": -0.42, "rev-vdW-DF2": -0.46, "RPBE": -0.39}, "agreement": "The slab's 3 methods with dispersion agree on the sign, and span 0.04 eV, or 10% of r²SCAN+rVV10's value. RPBE, without dispersion, has the same sign as r²SCAN+rVV10."}], "rate_constants": {"about": "log₁₀ of rates in s⁻¹ over one saddle at one site, by harmonic transition-state theory. Each takes its method's energies, and r²SCAN+rVV10's quantum vibrations of the atoms that the zero-point terms cover, with those under 50 cm⁻¹ raised to that. The spread is that of the methods with dispersion. It isn't the whole error, since tunnelling, other paths, anharmonic motion and the other atoms' entropy are left out. None is given where a barrier is too low for the theory, or from a molecule that the method binds by under 3kT. They haven't been checked against measurements, and aren't rates of growth or etching.", "tables": [{"of": "From the gas over the saddle. It's for a free site and an ideal gas at 1 Torr, and holds while adsorbed molecules mostly desorb again. None is given where they would mostly fill the site.", "rates": [{"celsius": 25, "log10_per_second": {"r²SCAN+rVV10": -11.7, "CCSD(T) on a cluster": -15.4, "HSE06-D3(BJ)": -13.0, "rev-vdW-DF2": -10.8, "RPBE": -19.1, "ωB97M-V on a cluster": -13.7}, "spread_in_decades": 4.6}, {"celsius": 250, "log10_per_second": {"r²SCAN+rVV10": -6.1, "CCSD(T) on a cluster": -8.2, "HSE06-D3(BJ)": -6.8, "rev-vdW-DF2": -5.6, "RPBE": -10.3, "ωB97M-V on a cluster": -7.2}, "spread_in_decades": 2.6}, {"celsius": 600, "log10_per_second": {"r²SCAN+rVV10": -3.0, "CCSD(T) on a cluster": -4.3, "HSE06-D3(BJ)": -3.4, "rev-vdW-DF2": -2.7, "RPBE": -5.5, "ωB97M-V on a cluster": -3.7}, "spread_in_decades": 1.6}]}, {"of": "From the adsorbed complex over the saddle. The molecule can desorb instead, so this doesn't rank gases by how readily they react.", "rates": [{"celsius": 25, "log10_per_second": {"r²SCAN+rVV10": -11.2, "CCSD(T) on a cluster": -13.1, "HSE06-D3(BJ)": -11.1, "rev-vdW-DF2": -9.4, "RPBE": null, "ωB97M-V on a cluster": -11.7}, "spread_in_decades": 3.7}, {"celsius": 250, "log10_per_second": {"r²SCAN+rVV10": -1.2, "CCSD(T) on a cluster": -2.3, "HSE06-D3(BJ)": -1.2, "rev-vdW-DF2": -0.2, "RPBE": null, "ωB97M-V on a cluster": -1.5}, "spread_in_decades": 2.1}, {"celsius": 600, "log10_per_second": {"r²SCAN+rVV10": 4.1, "CCSD(T) on a cluster": 3.4, "HSE06-D3(BJ)": 4.1, "rev-vdW-DF2": 4.7, "RPBE": null, "ωB97M-V on a cluster": 3.9}, "spread_in_decades": 1.3}]}, {"of": "Backwards from the path's end over the saddle.", "rates": [{"celsius": 25, "log10_per_second": {"r²SCAN+rVV10": -4.3, "CCSD(T) on a cluster": -6.1, "HSE06-D3(BJ)": -4.9, "rev-vdW-DF2": -2.7, "RPBE": -3.8, "ωB97M-V on a cluster": -5.0}, "spread_in_decades": 3.4}, {"celsius": 250, "log10_per_second": {"r²SCAN+rVV10": 2.9, "CCSD(T) on a cluster": 1.8, "HSE06-D3(BJ)": 2.5, "rev-vdW-DF2": 3.8, "RPBE": 3.1, "ωB97M-V on a cluster": 2.4}, "spread_in_decades": 2.0}, {"celsius": 600, "log10_per_second": {"r²SCAN+rVV10": 6.6, "CCSD(T) on a cluster": 6.0, "HSE06-D3(BJ)": 6.5, "rev-vdW-DF2": 7.2, "RPBE": 6.8, "ωB97M-V on a cluster": 6.4}, "spread_in_decades": 1.2}]}]}, "states": {"about": "All of these are r²SCAN+rVV10's, unless a key names another method. An atom's number is its place in the cell, and a bonded neighbour is any atom within about 1.3 times the sum of the covalent radii, which at a saddle can be a mere contact. Energies count from the surface before the step, with any arriving gas far away. An imaginary wavenumber is from DFT's curvature along a direction that the optimiser's model gave, so its size is roughly a lower limit. Stiff vibrations are the harmonic ones above 1300 cm⁻¹, of the atoms around the reacting bonds alone. A slab's gap and edges are those of the whole thin slab at its k-points, surface states and underside included, so they aren't the material's own. Where a molecule has no bound empty level, its LUMO is a state of its box. The dipole is the whole cell's, and is positive where its positive end is on top. Bader's charges are from VASP's smooth valence density, in basins that critic2 found, and in tests lay up to 0.23 e from those of our DFT code (about 6% of Si's, and 10% of H's). ", "in_order": [{"state": "the surface before the step", "is": "a minimum", "lengths_Å": {"Si72–O70": 1.63}, "stiff_vibrations_per_cm": [3746, 3831], "bonded_neighbours_Å": {"O70": "Si79 1.62, Si72 1.63", "Si72": "O60 1.61, O96 1.62, O70 1.63, O91 1.63"}, "bader_charges_e": {"O70": -1.62, "Si72": 3.24}, "gap_eV": {"r²SCAN+rVV10": 5.76, "HSE06-D3(BJ)": 6.86}, "band_edges_from_the_vacuum_eV": {"r²SCAN+rVV10": {"highest_filled": -7.64, "lowest_empty": -1.88}, "HSE06-D3(BJ)": {"highest_filled": -8.57, "lowest_empty": -1.71}}, "dipole_e_Å": -0.33, "angles_deg": {"Si72–O70–Si79": 124}}, {"state": "the arriving gas", "is": "a molecule of H₂O", "lengths_Å": {"O99–H100": 0.96}, "stiff_vibrations_per_cm": [1629, 3778, 3882], "bonded_neighbours_Å": {"O99": "H100 0.96, H101 0.96", "H100": "O99 0.96"}, "bader_charges_e": {"O99": -1.25, "H100": 0.62}, "homo_lumo_gap_eV": {"r²SCAN+rVV10": 7.19, "HSE06-D3(BJ)": 7.95}}, {"state": "the adsorbed complex", "is": "a minimum off the path, the lowest that was found with the gas whole, which may lie at another site", "energy_eV": -0.68, "lengths_Å": {"O99–H100": 0.97, "O99–H92": 1.78, "H101–O38": 2.14}, "stiff_vibrations_per_cm": [1638, 3328, 3673, 3749, 3752], "bonded_neighbours_Å": {"O38": "Si34 1.64, Si45 1.65", "H92": "O91 0.99", "O99": "H101 0.97, H100 0.97", "H100": "O99 0.97", "H101": "O99 0.97"}, "bader_charges_e": {"O38": -1.63, "H92": 0.69, "O99": -1.31, "H100": 0.67, "H101": 0.65, "sum over the atoms from the gas": 0.01}, "gap_eV": {"r²SCAN+rVV10": 5.77, "HSE06-D3(BJ)": 6.92}, "dipole_e_Å": -0.58}, {"state": "the path's start", "is": "a minimum", "energy_eV": -0.18, "lengths_Å": {"Si72–O99": 2.89, "O70–H100": 3.42, "O99–H100": 0.97, "Si72–O70": 1.63}}, {"state": "the saddle", "is": "a saddle", "energy_eV": 0.77, "lengths_Å": {"Si72–O99": 1.77, "O70–H100": 1.34, "O99–H100": 1.09, "Si72–O70": 2.12}, "angles_deg": {"H100–O99–Si72": 91, "O70–Si72–O99": 69, "O99–H100–O70": 130, "Si72–O70–H100": 70}, "imaginary_wavenumber_per_cm": 544, "stiff_vibrations_per_cm": [2179, 3504, 3710, 3801], "bonded_neighbours_Å": {"O70": "Si79 1.58, Si72 2.12", "Si72": "O96 1.63, O91 1.64, O60 1.65, O99 1.77, O70 2.12", "O99": "H101 0.97, H100 1.09, Si72 1.77", "H100": "O99 1.09"}, "bader_charges_e": {"O70": -1.55, "Si72": 3.23, "O99": -1.41, "H100": 0.69, "sum over the atoms from the gas": -0.03}, "gap_eV": {"r²SCAN+rVV10": 5.64, "HSE06-D3(BJ)": 6.79}, "dipole_e_Å": -0.51}, {"state": "the path's end", "is": "a minimum", "energy_eV": -0.26, "lengths_Å": {"Si72–O99": 1.65, "O70–H100": 0.98, "O99–H100": 1.73, "Si72–O70": 3.25}, "stiff_vibrations_per_cm": [3361, 3437, 3777, 3787], "bonded_neighbours_Å": {"O70": "H100 0.98, Si79 1.59", "Si72": "O91 1.61, O96 1.62, O60 1.64, O99 1.65", "O99": "H101 0.96, Si72 1.65", "H100": "O70 0.98"}, "bader_charges_e": {"O70": -1.51, "Si72": 3.23, "O99": -1.45, "H100": 0.7, "sum over the atoms from the gas": -0.09}, "gap_eV": {"r²SCAN+rVV10": 5.92, "HSE06-D3(BJ)": 7.03}, "dipole_e_Å": -0.42}]}, "structures": {"about": "Positions in Å of the reacting groups and the atoms that hold them, with the vacuum along +z. The minima and saddles are r²SCAN+rVV10's. The slab is periodic in its plane, so two bonded atoms may be printed a cell apart.", "the path's start": "O60 8.18 5.97 13.07; O70 9.87 6.77 15.05; Si72 8.63 5.81 14.62; Si79 11.45 6.51 15.00; O91 7.36 6.04 15.60; O96 9.17 4.26 14.77; O99 7.92 8.60 14.85; H100 7.92 9.52 14.56; H101 7.02 8.40 15.11", "the saddle": "O60 8.08 6.05 13.14; O70 9.74 7.25 14.79; Si72 7.85 6.30 14.76; Si79 11.24 6.73 14.90; O91 6.24 6.06 14.98; O96 8.47 5.21 15.80; O99 7.71 8.01 15.17; H100 8.78 8.15 15.00; H101 7.08 8.53 14.64", "the path's end": "O60 7.94 6.01 13.13; O70 10.00 7.92 14.56; Si72 7.31 6.10 14.64; Si79 11.24 6.98 14.89; O91 5.78 5.61 14.70; O96 8.22 5.22 15.66; O99 7.42 7.65 15.18; H100 9.11 7.95 14.97; H101 6.89 8.30 14.71"}, "notes_on_the_results": {"doubts": ["The path's start lies 0.49 eV above the adsorbed complex. No path up to it was converged, so a higher saddle may lie there."]}, "run_times": ["search for the lowest product with the learned potential PET-MAD and D3(BJ), 2 runs (98 to 101 atoms): 515 to 823 s each on 16 vCPUs (AMD EPYC).", "relaxations with the learned potential PET-MAD and D3(BJ) (98 atoms): 750 s on 8 vCPUs (AMD EPYC).", "search for the step's paths with the learned potential PET-MAD and D3(BJ) (101 atoms): 3,497 s on 16 vCPUs (AMD EPYC).", "starts for a second search with the learned potential PET-MAD and D3(BJ) (101 atoms): 522 s on 8 vCPUs (AMD EPYC).", "searches for saddles and their ends with a learned potential, and not DFT (101 atoms): 122 s on one shared H100.", "single points on a second search's paths with the learned potential PET-MAD and D3(BJ) (101 atoms): 169 s on 4 vCPUs (Intel Xeon).", "first guesses at the step's saddles with the learned potential PET-MAD and D3(BJ) (101 atoms): 482 s on 16 vCPUs (AMD EPYC).", "relaxations with a learned potential, and not DFT (101 atoms): 63 s on one shared H100.", "checks of the proposed structures with the learned potential PET-MAD and D3(BJ) (101 atoms): 45 s on 8 vCPUs (AMD EPYC).", "single points of a molecule or a capped cluster in HSE06-D3(BJ), ωB97M-V, r²SCAN+rVV10, in a triple-zeta basis, in PySCF, 5 runs (3 to 15 atoms): 12 to 106 s each on 8 vCPUs (AMD EPYC).", "CCSD(T) of a molecule or a capped cluster in a triple-zeta basis, with MP2 in a quadruple-zeta one, in PySCF, 2 runs (3 to 12 atoms): 6 to 113 s each on 8 vCPUs (AMD EPYC).", "CCSD(T) of a molecule or a capped cluster in a triple-zeta basis, with MP2 in a quadruple-zeta one, in PySCF, 3 runs (15 atoms): 212 to 280 s each on 16 vCPUs (AMD EPYC, Intel Xeon)."]}